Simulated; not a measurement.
{"defect": "N in place of S", "passivant": "H", "place": "2.2 Å into the monolayer MoS₂ from interface 1, monolayer MoS₂ under amorphous HfO₂", "stack": "amorphous HfO₂ on monolayer MoS₂", "model": "The clean cell has 198 atoms and is 12.7 × 11.0 Å in the plane. It repeats 6 Å of monolayer MoS₂ and 13 Å of amorphous HfO₂, with no vacuum. The periodic stack alternates unstrained monolayer MoS₂ with amorphous HfO₂, whose outermost O atoms are 11 Å apart, across van der Waals gaps. One S atom has a weak bond of 2.9 Å to an exposed Hf. The oxide's faces have 2.9 hydroxyl groups per nm². The oxide was melted and quenched alone, between flat walls, on the learned potential NEP89, and then annealed on the learned potential PET-MAD, while a restraint kept the film from polarising along the normal. This one was chosen from 8 that r²SCAN+rVV10 relaxed, by their energies, gaps, built-in fields and odd coordinations. r²SCAN+rVV10 aged it by keeping whichever of 252 local disturbances lowered it without ordering the glass further, and relaxed its atoms and its period. It is one model of many possible local structures.", "method": "Plane-wave PAW DFT in our DFT code, with waves that fade out about a cutoff of 510 eV and end at 561, the one k-point (¼, ¼, ¼) and 0.01 eV of Gaussian smearing. The meta-GGA r²SCAN and the screened hybrid HSE06 each relaxed all the atoms, at a fixed lattice. In this stack r²SCAN has rVV10 and HSE06 has D3(BJ), and the others have no dispersion. In the model that corrects for periodic images, the sheet has its bulk crystal's permittivities over one layer's spacing, and a further 0.6 Å of vacuum, with smoothed edges, parts it from the insulator on each side. That width was fitted to the far atoms' potentials in 58 charged states of such stacks with glasses, and in five with h-BN. The learned potential PET-MAD, which knows no charge, relaxed 42 starts of the bare defect and 86 with the passivant, and proposed their forms. Rough neutral single points, and then the relaxed states' orbitals, suggested which charges could be stable with the Fermi level between about -0.2 and 2.4 eV on HSE06's scale below. No charge past ±4 was tried, nor past ±2 in a cell that differs from the clean one only by an O atom or an added H. r²SCAN relaxed the likeliest forms, and any that were built by rule, with the charge +3, +2, +1, 0, −1, −2 or −3 when bare and +2, +1, 0 or −2 with the passivant. In each charge that the bare defect or the passivated one held, it also relaxed any new form among the lowest two that another learned potential found from those forms and 32 or more distortions. For the bare and the passivated defect that search had two rounds, whose starts and forms are counted together, repeats included. The second had more and other distortions, and handed up to twice as many forms to r²SCAN. Where the sheet had slid so far as to carry the defect to another site, a further start had it put back. HSE06 relaxed the lowest of them, and further starts. Each charge's lowest state was then solved again with a free spin and a search for lower electronic states. A charge counts only if it stays at the defect, and its periodic images are removed by this study's own solution of Komsa and Pasquarello's model for layered dielectrics. The single points are only of the charges that HSE06 holds. So small a cell can't show a shallow level. A layer's band edges are calculated apart, in the same functional on a k-mesh, and lined up by the potential at its inner atoms. They are the bulk material's, and lack a thin layer's confinement, though a monolayer's are those of the lone sheet. A crystal's have r²SCAN's shift from spin–orbit coupling, which nothing else has, and a glass's lie in the tails of its bands. No energy has vibrations or temperature.", "known_errors": "Against 10 measured activation energies of H₂'s reaction with dangling bonds and of the H's loss, with zero-point terms, HSE06 was 0.35 eV off on average (16% of their size). That missed our marks, but beat predicting no change between like cases. The others' mean misses were: HISS 0.36 eV (17%), r²SCAN 0.39 eV (18%). At the Si and Ge of a channel, its barriers counted from H₂ in the gas were on average 0.33 eV too low (21%), and its energies to free an H atom 0.48 eV too high (18%). Some of the measured barriers count from H₂ dissolved in the oxide, which could move that first error by 0.1 eV (6%) either way. Those are all in Si, SiGe, SiC or SiO₂, and no other material's, passivant's or step's energy was checked. r²SCAN's anharmonic X–H stretches were on average 2.6% from 12 measured ones, some of them on free surfaces. That failed our check, as it did no better between like cases than predicting no change. Against 10 measured levels of dangling bonds at Si and SiC under SiO₂, HSE06 was 0.58 eV off on average (28% of the gap). That failed our check, as it did no better between like cases than predicting no change. On Si its +1/0 levels were on average 0.31 eV too low (28%), and its 0/−1 levels 0.13 eV too high (12%). On SiC those of a C adatom over a second-layer C, which may not be the measured centre, were 2.01 eV too high (62%). Against 46 measured levels of main-group defects in bulk crystals, placed in the middle of such stacks' channels, HSE06 gave a value for 43, and was 0.13 eV off on average (7% of the gap). That missed our marks, but beat predicting no change between like cases. Against 24 measured levels of transition metals placed likewise, HSE06 was 0.18 eV off on average (13% of the gap). That passed our check. Against 9 measured levels in insulators, which are less surely assigned, HSE06 gave a value for 7, and was 0.54 eV off on average (8% of the insulator's calculated gap), mostly too low. That missed our marks, but beat predicting no change between like cases. Against 36 measured valence offsets at insulators, HSE06 was 0.73 eV off on average (36% of their size), mostly too low. That missed our marks, but beat predicting no change between like cases. HSE06's isotropic hyperfine couplings were a median of 22% from 9 measured ones. That missed our marks, but beat predicting no change between like cases. A 4×4 k-mesh moved r²SCAN's formation energies of seven defects by up to 0.03 eV (about 1%) in a stack on Si that is 12 Å wide, and a Si vacancy's by 0.18 eV (about 5%) in one of 11 Å. The search for forms had one round unless the method says two, and it can miss a lower one, above all in a glass. After one round, a harder search put some charge over 0.1 eV lower in r²SCAN in 18 of 70 random defects, by 0.55 eV on average (19% of those formation energies) and up to 1.3. After two, a third round did so in 8 of 50 others, by 0.47 eV on average (23% of those formation energies) and up to 1.0. A state with fewer than two unpaired electrons had our DFT code's light search for lower electronic states, and its standard one lowered none of 180 such states. In 139 defects, VASP's r²SCAN levels on the same structures differed by 0.02 eV on average (0.8% of the first layer's HSE06 gap). In 73 cases drawn at random, a wider search from another seed found a passivated form over 0.1 eV lower in r²SCAN for 21, by up to 3.44 eV (74% of its binding energy). In 69 cases, VASP's r²SCAN binding energy on the same structures differed by 0.03 eV on average (0.5%).", "notes": ["In HSE06's charge +2 and +1 the passivant isn't bonded to N199, as it is in the rest. A level between the two sorts moves the passivant, which may have a barrier.", "The lone interstitial: In HSE06's charge +1 it brings the new bond O160–H199.", "With the passivant: In r²SCAN charge 0 lies 0.17 eV lower, by its relaxation alone, once the defect has moved to a site nearby, which isn't counted here.", "With the passivant: In HSE06's charge +2 the whole sheet has slid along the film, as only so small a cell allows. That is in its energy.", "With the passivant: In charge +2 it lies 1.1 Å into the monolayer MoS₂ from interface 1, monolayer MoS₂ under amorphous HfO₂.", "With the passivant: In charge +1 it lies 1.0 Å into the monolayer MoS₂ from interface 1, monolayer MoS₂ under amorphous HfO₂."], "conventions": "Edges, levels and orbitals count from each functional's own valence edge of monolayer MoS₂, where that layer comes nearest to the bare defect, though a lone interstitial inside that layer counts from the edge at its own place. A built-in field makes that edge vary with depth, which moves any energy that changes the charge. A binding energy is what it takes to remove the passivant, and a reaction energy is negative where passivation gives energy off. An energy at an edge or at mid-gap has the Fermi level there in monolayer MoS₂, and each defect in its lowest held charge. Atoms keep their numbers in the clean stack, added ones follow those, and z runs across the layers. Each near atom is at its periodic image nearest the defect, so a bond may cross the cell's edge. An IAO charge is an atom's charge in our DFT code's intrinsic atomic orbitals.", "band_edges_eV": {"HSE06": {"monolayer MoS₂": {"valence": 0.0, "conduction": 2.12}, "amorphous HfO₂": {"valence": -0.82, "conduction": 4.74}}, "HISS": {"monolayer MoS₂": {"valence": 0.0, "conduction": 2.14}, "amorphous HfO₂": {"valence": -1.25, "conduction": 5.1}}, "TASK": {"monolayer MoS₂": {"valence": 0.0, "conduction": 1.76}, "amorphous HfO₂": {"valence": -0.36, "conduction": 4.96}}, "r²SCAN": {"monolayer MoS₂": {"valence": 0.0, "conduction": 1.73}, "amorphous HfO₂": {"valence": -0.41, "conduction": 4.0}}}, "binding_energy_eV": {"against a free H atom": {"with both in charge +1": {"HSE06": 4.71, "HISS": 4.96, "r²SCAN": 4.35}, "with both in charge 0": {"HSE06": 4.45, "HISS": 4.5, "r²SCAN": 4.25}, "at the valence edge": {"HSE06": 4.96, "HISS": 5.08, "r²SCAN": 4.5}, "at mid-gap": {"HSE06": 4.29, "HISS": 4.34, "r²SCAN": 4.07}, "at the conduction edge": {"HSE06": 3.23, "HISS": 3.27, "r²SCAN": 3.2}}, "against interstitial H, as found at one place 0.2 Å into the amorphous HfO₂": {"at the valence edge, where HSE06 gives that the charge +1": {"HSE06": 0.04, "r²SCAN": 0.03}, "at mid-gap, where HSE06 gives that the charge +1": {"HSE06": 0.43, "r²SCAN": 0.46}, "at the conduction edge, where HSE06 gives that the charge +1": {"HSE06": 0.43, "r²SCAN": 0.46}}}, "reaction_energy_at_mid-gap_eV": {"exchanging atoms with H₂ molecules": {"HSE06": -2.02, "HISS": -2.08, "r²SCAN": -1.73}}, "effect on the gap of monolayer MoS₂": {"bare, it has a deep level in the gap; with the passivant, it has a deep level in the gap": ["HSE06", "HISS", "TASK", "r²SCAN"]}, "lowest_held_charges_as_the_Fermi_level_rises_through_that_gap": {"bare": {"HSE06": ["+1", "0", "−1"], "HISS": ["+1", "0", "−1"], "TASK": ["+1", "0", "−1"], "r²SCAN": ["+1", "0", "−1"]}, "passivated": {"HSE06": ["+2", "+1", "0"], "HISS": ["+2", "+1", "0"], "TASK": ["+2", "+1", "0"], "r²SCAN": ["+2", "+1", "0"]}}, "charge_transition_levels_eV": {"bare": {"+1/0": {"HSE06": 0.3, "HISS": 0.16, "TASK": 0.3, "r²SCAN": 0.21}, "0/−1": {"HSE06": 0.9, "HISS": 0.91, "TASK": 0.78, "r²SCAN": 0.68}}, "passivated": {"+2/+1": {"HSE06": 0.25, "HISS": 0.12, "TASK": 0.27, "r²SCAN": 0.15}, "+1/0": {"HSE06": 0.56, "HISS": 0.62, "TASK": 0.38, "r²SCAN": 0.31}}}, "agreement_of_the_functionals": {"spread_of_the_binding_energy_at_mid-gap": "0.27 eV, or 6% of HSE06's binding energy", "all_give_the_reaction_with_the_elements_one_sign": true}, "bare_at_mid-gap_in_HSE06": [{"charge": "−1", "net_spin_moment_mu_B": 0, "atoms": [{"atom": "N199", "bonds_angstrom": {"Mo17": 1.997, "Mo6": 2.005, "Mo20": 2.006}, "bond_angles_degrees": [96.0, 96.3, 96.3], "iao_charge": -0.69}], "new_bonds_angstrom": {"Mo6–N199": 2.0, "Mo17–N199": 2.0, "Mo20–N199": 2.01}, "largest_move_of_a_host_atom_angstrom": {"within 5 Å": 0.21, "beyond": 0.18}, "localised_orbitals": [{"eV": 0.81, "spin": "both", "filling": 1.0, "share_on_the_near_atoms": 0.55, "largest_shares": {"N199": 0.17, "Mo6": 0.06, "Mo20": 0.05, "Mo17": 0.05}}], "included_correction_for_periodic_images_eV": 0.02}], "passivated_in_HSE06": [{"charge": "+2", "net_spin_moment_mu_B": 0, "atoms": [{"atom": "N199", "bonds_angstrom": {"Mo20": 1.964, "Mo17": 1.968, "Mo6": 1.973}, "bond_angles_degrees": [99.9, 99.9, 100.3], "iao_charge": -0.58}, {"atom": "H200", "bonds_angstrom": {"O160": 0.963}, "iao_charge": 0.36}, {"atom": "Hf49", "bonds_angstrom": {"O131": 1.993, "O96": 2.109, "O115": 2.114, "O152": 2.133, "O109": 2.177, "O134": 2.24}, "iao_charge": 1.62, "iao_charge_in_the_clean_stack": 1.61}, {"atom": "O189", "bonds_angstrom": {"H196": 0.958, "Hf81": 2.167, "Hf82": 2.225}, "bond_angles_degrees": [88.3, 106.7, 120.4], "iao_charge": -0.79, "iao_charge_in_the_clean_stack": -0.79}], "new_bonds_angstrom": {"Mo6–N199": 1.97, "Mo17–N199": 1.97, "Mo20–N199": 1.96, "O160–H200": 0.96}, "broken_bonds_angstrom": {"Hf49–O189": 2.92}, "largest_move_of_a_host_atom_angstrom": {"within 5 Å": 0.56, "beyond": 0.57}, "localised_orbitals": [{"eV": 0.31, "spin": "both", "filling": 0.0, "share_on_the_near_atoms": 0.47, "largest_shares": {"N199": 0.14, "Mo20": 0.06, "Mo6": 0.05, "Mo17": 0.05}}], "included_correction_for_periodic_images_eV": 0.15}, {"charge": "+1", "net_spin_moment_mu_B": 1, "atoms": [{"atom": "N199", "bonds_angstrom": {"Mo17": 1.993, "Mo20": 1.993, "Mo6": 1.995}, "bond_angles_degrees": [98.3, 98.3, 98.6], "iao_charge": -0.62}, {"atom": "H200", "bonds_angstrom": {"O160": 0.965}, "iao_charge": 0.36}], "new_bonds_angstrom": {"Mo6–N199": 2.0, "Mo17–N199": 1.99, "Mo20–N199": 1.99, "O160–H200": 0.96}, "largest_move_of_a_host_atom_angstrom": {"within 5 Å": 0.41, "beyond": 0.34}, "hirshfeld_spins": {"N199": 0.32, "Mo35": 0.07, "Mo26": 0.06, "Mo23": 0.06}, "hyperfine_couplings_MHz": [{"atom": "N199", "isotope": "N-14", "isotropic": 34.9, "principal_values": [16.5, 16.6, 71.7]}, {"atom": "Mo26", "isotope": "Mo-95", "isotropic": 7.6, "principal_values": [4.8, 6.0, 12.1]}, {"atom": "Mo35", "isotope": "Mo-95", "isotropic": 6.5, "principal_values": [3.2, 5.2, 11.2]}, {"atom": "Mo29", "isotope": "Mo-95", "isotropic": 7.1, "principal_values": [4.1, 6.0, 11.2]}], "localised_orbitals": [{"eV": 0.91, "spin": "down", "filling": 0.0, "share_on_the_near_atoms": 0.52, "largest_shares": {"N199": 0.21, "Mo20": 0.05, "Mo6": 0.05, "Mo17": 0.04}}], "included_correction_for_periodic_images_eV": 0.05}, {"charge": "0", "net_spin_moment_mu_B": 0, "atoms": [{"atom": "N199", "bonds_angstrom": {"H200": 1.017, "Mo20": 2.082, "Mo6": 2.083, "Mo17": 2.085}, "bond_angles_degrees": [95.0, 95.3, 95.5, 119.9, 120.6, 123.9], "iao_charge": -0.75}, {"atom": "H200", "bonds_angstrom": {"N199": 1.017}, "iao_charge": 0.33}], "new_bonds_angstrom": {"Mo6–N199": 2.08, "Mo17–N199": 2.08, "Mo20–N199": 2.08, "N199–H200": 1.02}, "largest_move_of_a_host_atom_angstrom": {"within 5 Å": 0.33, "beyond": 0.3}, "included_correction_for_periodic_images_eV": 0.0, "near_atoms_angstrom": {"H200": [-0.02, 0.02, 0.51], "N199": [0.02, -0.02, -0.51], "Mo20": [0.03, 1.75, -1.61], "Mo6": [-1.51, -0.92, -1.6], "Mo17": [1.57, -0.91, -1.58], "S10": [-1.51, 2.68, -0.03], "S2": [-3.09, -0.05, -0.03], "O160": [-1.7, 0.47, 2.55], "S21": [1.59, 2.69, -0.04], "S27": [-1.53, -2.74, -0.04], "S18": [3.14, -0.02, -0.01], "S39": [1.59, -2.74, -0.03], "S8": [0.03, -0.03, -3.2], "O124": [0.97, -0.45, 3.6], "Mo9": [-3.13, 1.79, -1.55], "Hf69": [-1.12, -1.03, 3.68], "Mo32": [3.2, 1.8, -1.56], "Mo38": [0.03, -3.68, -1.57], "O183": [1.13, 2.35, 3.16]}}], "hydrogen's_vibrations_in_r²SCAN": {"charge": "0", "stretches_with_only_that_bond's_atoms_moving_per_cm": [{"bond": "N199–H200", "length_angstrom": 1.021, "with_H": {"harmonic": 3420, "anharmonic_fundamental": 3261}, "with_D": {"harmonic": 2499, "anharmonic_fundamental": 2414}}], "harmonic_modes_of_its_H_with_all_other_atoms_held_per_cm": [862, 897, 3307], "their_zero_point_energy_eV": {"H": 0.314, "D": 0.222}}, "higher_forms_with_the_passivant": {"charge +2": {"HSE06": [{"eV_higher": 0.13, "net_spin_moment_mu_B": 0, "new_bonds_angstrom": {"Mo6–N199": 1.97, "Mo17–N199": 1.98, "Mo20–N199": 1.97, "O124–H200": 0.96}, "broken_bonds_angstrom": {"Hf69–O124": 3.26}}], "r²SCAN": [{"eV_higher": 0.13, "net_spin_moment_mu_B": 0, "new_bonds_angstrom": {"Mo6–N199": 1.98, "Mo17–N199": 1.99, "Mo20–N199": 1.98, "O124–H200": 0.97}, "broken_bonds_angstrom": {"Hf69–O124": 3.21}}]}, "charge +1": {"HSE06": [{"eV_higher": 0.17, "net_spin_moment_mu_B": 1, "new_bonds_angstrom": {"Mo6–N199": 1.99, "Mo17–N199": 2.0, "Mo20–N199": 2.0, "O124–H200": 0.96}, "broken_bonds_angstrom": {"Hf69–O124": 3.24}}], "r²SCAN": [{"eV_higher": 0.18, "net_spin_moment_mu_B": 1, "new_bonds_angstrom": {"Mo6–N199": 2.0, "Mo17–N199": 2.01, "Mo20–N199": 2.0, "O124–H200": 0.97}, "broken_bonds_angstrom": {"Hf69–O124": 3.19}}]}, "charge 0": {"HSE06": [{"eV_higher": 0.18, "net_spin_moment_mu_B": 0, "new_bonds_angstrom": {"Mo6–N199": 2.02, "Mo17–N199": 2.01, "Mo20–N199": 2.02, "O160–H200": 0.96}}], "r²SCAN": [{"eV_higher": 0.45, "net_spin_moment_mu_B": 0, "new_bonds_angstrom": {"Mo6–N199": 2.02, "Mo17–N199": 2.02, "Mo20–N199": 2.02, "O124–H200": 0.97}, "broken_bonds_angstrom": {"Hf69–O124": 3.19}}]}}, "run_times": ["r²SCAN relaxation in our DFT code, 27 runs (198 to 199 atoms): 98 to 726 s each on 16 vCPUs (AMD EPYC, Intel Xeon).", "search of the defect's forms with the learned potential PET-MAD, 6 runs (198 to 199 atoms): 85 to 517 s each on 16 vCPUs (AMD EPYC, Intel Xeon).", "r²SCAN single point with a search for lower states in our DFT code, 4 runs (198 to 199 atoms): 271 to 566 s each on 16 vCPUs (AMD EPYC).", "r²SCAN rough single points on the proposed forms in our DFT code, 11 runs (198 to 199 atoms): 85 to 225 s each on 16 vCPUs (AMD EPYC, AMD EPYC 9755).", "r²SCAN relaxation in our DFT code, 47 runs (198 to 199 atoms): 14 to 37 s each on one H100.", "relaxations with a learned potential, and not DFT, 19 runs (198 to 199 atoms): 3 to 27 s each on one shared H100.", "r²SCAN single point with a search for lower states in our DFT code, 6 runs (198 to 199 atoms): 16 to 31 s each on one H100.", "HSE06 relaxation in our DFT code (198 atoms): 648 s on 16 vCPUs (AMD EPYC).", "HSE06 single point with a search for lower states in our DFT code, 2 runs (198 to 199 atoms): 53 to 58 s each on one H200.", "HSE06 relaxation in our DFT code, 12 runs (198 to 199 atoms): 22 to 62 s each on one H100.", "HSE06 single point with a search for lower states in our DFT code, 7 runs (198 to 199 atoms): 57 to 69 s each on one H100.", "HISS single point with a search for lower states in our DFT code, 7 runs (198 to 199 atoms): 88 to 149 s each on one H100.", "TASK single point with a search for lower states in our DFT code, 6 runs (198 to 199 atoms): 19 to 36 s each on one H100.", "TASK single point with a search for lower states in our DFT code (198 atoms): 451 s on 16 vCPUs (AMD EPYC).", "r²SCAN displacements of hydrogen in our DFT code (199 atoms): 637 s on 16 vCPUs (Intel Xeon).", "HSE06 relaxation in our DFT code, 4 runs (199 atoms): 17 to 53 s each on one H200."]}